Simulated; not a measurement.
{"material": "amorphous Ti₀.₈Al₀.₂O₁.₃₈N₀.₃₅ on GaN", "family": "amorphous insulators on GaN and silicon carbide", "design": {"channel": "GaN", "host": "Ti", "guest": "Al", "share": 0.2, "nitrogen": 0.2}, "what": "one cell of amorphous Ti₀.₈Al₀.₂O₁.₃₈N₀.₃₅", "formula": "Al8Ti32N14O55", "method": "Quenched from the melt with the learned potential PET-MAD, which also gave the vibrations, and relaxed with its cell in r²SCAN (our DFT code). The gap with vibrations is from one snapshot, so its difference from the gap at rest is noisy. A gap is at Γ. It passes over one filled level for every 20 anions, and up to as many empty ones that are spread over fewer than ten atoms. The optical permittivity is from r²SCAN in VASP.", "check_against_measurements": {"summary": "Barriers for holes were compared with 18 photoemission values from three groups, mostly of simple oxides on GaN. A change of insulator within one group's values was 0.63 eV off, against 1.03 eV for predicting no change, but among the metal oxides alone it was hardly better than predicting no change. Barriers for electrons failed the same check (1.6 eV off, no better than no change), and oxynitrides, the interface's own dipole and the other properties are unchecked.", "properties": {"barrier for holes": {"bar": "missed, with an error in a change of 0.63 eV, where 0.5 was allowed and predicting no change gives 1.03", "least_change_taken_as_resolved": "0.65 eV"}}, "failed": {"barrier for electrons": "an error in a change of 1.63 eV, against a bar of 0.50 and 1.60 for predicting no change"}}, "known_limit": "Against 12 measured cases on GaN and SiC, ten of this method's conduction edges were within about 0.8 eV, as often high as low. MgO's was about 3 eV too low, and that of an oxide of Al and Ti 1.5 eV too high. So a change in the barrier for electrons between insulators was no better than predicting none.", "caveats": ["By our own rule, a cell is partly crystallised if its cations' strongest Bragg peak is over half a perfect crystal's. Glassy ones have 0.15 to 0.4 of it, and some lie between.", "The hybrid's gaps of these glasses can miss those of real films by about 2 eV either way. Silica's is 9.9 eV against a measured 8.9 (Afanas'ev and Stesmans, 2000), and MgO's barriers on GaN are 2.3 eV for holes and 0.1 for electrons, against a measured 1.2 and 2.8 (Supardan and colleagues, 2019)."], "quench_ps": 14.1, "partly_crystallised": false, "gap_ev": {"r2scan": 2.537, "hse06": 3.52, "dielectric_dependent_pbe0": 3.846, "dielectric_dependent_pbe0_with_vibrations": 3.687}, "cations": {"Al": {"anions_around": 4.75, "median_bond_angstrom": 1.865}, "Ti": {"anions_around": 5.375, "median_bond_angstrom": 1.946}}, "largest_force_left_ev_angstrom": 0.03, "structure_from_learned_potential": {"lattice_angstrom": [[11.09, 0.0, 0.0], [0.0, 11.09, 0.0], [0.0, 0.0, 11.09]], "sites_fractional": [["O", 0.8598, 0.8363, 0.2052], ["O", 0.4141, 0.8774, 0.5457], ["O", 0.0708, 0.5021, 0.658], ["O", 0.6966, 0.8959, 0.875], ["N", 0.6267, 0.4295, 0.8739], ["O", 0.0914, 0.7726, 0.6739], ["Ti", 0.1305, 0.1868, 0.8731], ["Ti", 0.5517, 0.4656, 0.0448], ["Ti", 0.3031, 0.5782, 0.4007], ["O", 0.0568, 0.2452, 0.7089], ["Ti", 0.9648, 0.3874, 0.6862], ["O", 0.7499, 0.4071, 0.3202], ["N", 0.0022, 0.1351, 0.4775], ["Ti", 0.8611, 0.9315, 0.8207], ["Ti", 0.1256, 0.9106, 0.8192], ["O", 0.1643, 0.5202, 0.3217], ["Ti", 0.3001, 0.6785, 0.9554], ["Ti", 0.8137, 0.2551, 0.2468], ["N", 0.2108, 0.0723, 0.7581], ["O", 0.3886, 0.1503, 0.6044], ["Al", 0.9258, 0.968, 0.1546], ["Ti", 0.766, 0.5193, 0.8984], ["Ti", 0.2309, 0.8172, 0.2352], ["O", 0.7502, 0.191, 0.43], ["N", 0.3874, 0.4261, 0.3972], ["N", 0.975, 0.3087, 0.2592], ["Ti", 0.758, 0.3498, 0.4968], ["O", 0.7494, 0.9418, 0.4741], ["O", 0.0814, 0.9579, 0.1951], ["N", 0.5703, 0.3172, 0.4923], ["Al", 0.9644, 0.8353, 0.5924], ["O", 0.2464, 0.5812, 0.805], ["O", 0.2787, 0.6401, 0.5599], ["O", 0.4807, 0.6218, 0.4471], ["Ti", 0.1169, 0.0223, 0.3756], ["O", 0.9206, 0.59, 0.2375], ["Al", 0.5735, 0.1777, 0.3923], ["N", 0.5077, 0.3132, 0.058], ["O", 0.7925, 0.0964, 0.8022], ["Al", 0.1611, 0.631, 0.6737], ["N", 0.8231, 0.286, 0.0855], ["O", 0.8269, 0.834, 0.6936], ["O", 0.327, 0.6999, 0.2915], ["Ti", 0.8697, 0.0434, 0.4208], ["Ti", 0.4089, 0.3142, 0.5336], ["Ti", 0.9228, 0.7551, 0.3252], ["Al", 0.0919, 0.1038, 0.624], ["O", 0.2821, 0.9118, 0.105], ["O", 0.1244, 0.0346, 0.9545], ["O", 0.2884, 0.3733, 0.1756], ["Ti", 0.7386, 0.664, 0.493], ["N", 0.9807, 0.9045, 0.427], ["Ti", 0.4416, 0.7238, 0.589], ["Ti", 0.4214, 0.9233, 0.0126], ["O", 0.4842, 0.7289, 0.7485], ["O", 0.2464, 0.8149, 0.8707], ["O", 0.6055, 0.9701, 0.6838], ["O", 0.0846, 0.7376, 0.2756], ["O", 0.2047, 0.0412, 0.5216], ["O", 0.2003, 0.6687, 0.0841], ["O", 0.5388, 0.9688, 0.1055], ["O", 0.2724, 0.9319, 0.3484], ["Ti", 0.2707, 0.2862, 0.3176], ["Al", 0.7583, 0.5449, 0.2249], ["O", 0.8981, 0.7032, 0.5052], ["O", 0.6196, 0.1887, 0.2416], ["O", 0.4007, 0.5137, 0.9638], ["O", 0.0455, 0.4742, 0.0661], ["O", 0.735, 0.6702, 0.3315], ["Ti", 0.6478, 0.7813, 0.753], ["O", 0.6863, 0.5111, 0.517], ["Al", 0.033, 0.2885, 0.4168], ["Ti", 0.6025, 0.3546, 0.7262], ["O", 0.6532, 0.1329, 0.9794], ["O", 0.7305, 0.5383, 0.0634], ["Ti", 0.0844, 0.578, 0.1929], ["O", 0.185, 0.3177, 0.4573], ["O", 0.5246, 0.0304, 0.4284], ["O", 0.5556, 0.2024, 0.7669], ["O", 0.4502, 0.0172, 0.866], ["Ti", 0.1966, 0.0755, 0.1205], ["O", 0.3934, 0.1893, 0.3837], ["N", 0.6206, 0.7555, 0.5746], ["Ti", 0.5408, 0.1444, 0.1062], ["N", 0.1708, 0.1527, 0.2737], ["Ti", 0.8267, 0.1663, 0.963], ["O", 0.9736, 0.2379, 0.9218], ["O", 0.8785, 0.0217, 0.0135], ["O", 0.7228, 0.6519, 0.812], ["O", 0.8967, 0.4555, 0.8228], ["O", 0.5719, 0.5102, 0.2198], ["Ti", 0.6017, 0.9237, 0.5314], ["Ti", 0.3346, 0.2905, 0.0438], ["Ti", 0.5493, 0.4811, 0.3846], ["Ti", 0.3457, 0.4438, 0.816], ["O", 0.1519, 0.2341, 0.0471], ["Al", 0.3606, 0.0266, 0.4729], ["N", 0.4365, 0.4116, 0.6807], ["O", 0.7621, 0.3379, 0.6646], ["O", 0.9869, 0.8533, 0.8895], ["O", 0.8662, 0.0791, 0.2557], ["O", 0.9279, 0.3722, 0.5117], ["Ti", 0.0009, 0.322, 0.0905], ["Ti", 0.6254, 0.0588, 0.8271], ["O", 0.9997, 0.9816, 0.6928], ["N", 0.3633, 0.1298, 0.0873], ["Ti", 0.3648, 0.1368, 0.7686], ["N", 0.2921, 0.2825, 0.858], ["O", 0.436, 0.7575, 0.0016]]}, "structure_after_r2scan": {"lattice_angstrom": [[11.007, -0.104, -0.079], [-0.104, 11.156, -0.065], [-0.079, -0.065, 11.059]], "sites_fractional": [["O", 0.8569, 0.835, 0.2008], ["O", 0.4122, 0.8756, 0.545], ["O", 0.0667, 0.5018, 0.6613], ["O", 0.6964, 0.8986, 0.8734], ["N", 0.6231, 0.4337, 0.8677], ["O", 0.095, 0.7725, 0.6762], ["Ti", 0.1314, 0.188, 0.8737], ["Ti", 0.5538, 0.4658, 0.0423], ["Ti", 0.3021, 0.5794, 0.4003], ["O", 0.0569, 0.2437, 0.7095], ["Ti", 0.9622, 0.384, 0.6893], ["O", 0.7547, 0.4059, 0.3219], ["N", 0.0031, 0.1329, 0.4767], ["Ti", 0.8631, 0.9348, 0.8199], ["Ti", 0.1307, 0.9114, 0.8187], ["O", 0.158, 0.5225, 0.3289], ["Ti", 0.2968, 0.6738, 0.9569], ["Ti", 0.8173, 0.2553, 0.2491], ["N", 0.2112, 0.0731, 0.7571], ["O", 0.3865, 0.1497, 0.6015], ["Al", 0.9246, 0.9669, 0.1545], ["Ti", 0.7667, 0.5217, 0.8971], ["Ti", 0.2298, 0.8195, 0.2315], ["O", 0.7496, 0.1887, 0.4326], ["N", 0.3855, 0.4273, 0.3951], ["N", 0.9793, 0.3091, 0.2625], ["Ti", 0.7572, 0.3509, 0.4958], ["O", 0.7466, 0.9302, 0.4625], ["O", 0.082, 0.9559, 0.193], ["N", 0.5689, 0.3188, 0.4937], ["Al", 0.9669, 0.8358, 0.5938], ["O", 0.2472, 0.5799, 0.8054], ["O", 0.2774, 0.6368, 0.5613], ["O", 0.4809, 0.6223, 0.4464], ["Ti", 0.1132, 0.0197, 0.377], ["O", 0.9172, 0.589, 0.2372], ["Al", 0.5718, 0.1776, 0.3941], ["N", 0.5115, 0.3136, 0.0533], ["O", 0.7957, 0.0963, 0.8008], ["Al", 0.1604, 0.63, 0.6741], ["N", 0.8247, 0.2845, 0.0881], ["O", 0.8271, 0.8351, 0.6918], ["O", 0.323, 0.7041, 0.2939], ["Ti", 0.8642, 0.0426, 0.4202], ["Ti", 0.3994, 0.3141, 0.5292], ["Ti", 0.9178, 0.7561, 0.3228], ["Al", 0.0927, 0.1028, 0.6234], ["O", 0.2867, 0.9174, 0.1029], ["O", 0.1295, 0.0374, 0.9548], ["O", 0.2882, 0.382, 0.1783], ["Ti", 0.7398, 0.667, 0.4948], ["N", 0.979, 0.9049, 0.4257], ["Ti", 0.441, 0.7246, 0.5903], ["Ti", 0.4181, 0.9108, 0.0011], ["O", 0.4837, 0.7324, 0.7511], ["O", 0.2526, 0.8176, 0.8773], ["O", 0.6099, 0.9725, 0.6785], ["O", 0.0821, 0.7395, 0.2747], ["O", 0.2033, 0.0348, 0.5225], ["O", 0.1981, 0.6709, 0.0845], ["O", 0.531, 0.9731, 0.0956], ["O", 0.2727, 0.9363, 0.3451], ["Ti", 0.2732, 0.2788, 0.3095], ["Al", 0.7536, 0.5425, 0.2262], ["O", 0.902, 0.705, 0.5053], ["O", 0.6181, 0.1883, 0.2429], ["O", 0.3954, 0.5083, 0.9694], ["O", 0.0476, 0.4737, 0.0685], ["O", 0.7366, 0.671, 0.3323], ["Ti", 0.6498, 0.7808, 0.7527], ["O", 0.6899, 0.5135, 0.5178], ["Al", 0.039, 0.2865, 0.4211], ["Ti", 0.6011, 0.3536, 0.7198], ["O", 0.6546, 0.1336, 0.9773], ["O", 0.7313, 0.5366, 0.0625], ["Ti", 0.0802, 0.5795, 0.1973], ["O", 0.1958, 0.3098, 0.4596], ["O", 0.5228, 0.0306, 0.4304], ["O", 0.5588, 0.2023, 0.7638], ["O", 0.4481, 0.0219, 0.8644], ["Ti", 0.1976, 0.0768, 0.1204], ["O", 0.395, 0.1885, 0.3816], ["N", 0.6182, 0.7536, 0.5759], ["Ti", 0.5391, 0.1459, 0.1055], ["N", 0.1634, 0.1525, 0.2732], ["Ti", 0.8281, 0.1658, 0.9632], ["O", 0.9751, 0.2395, 0.9232], ["O", 0.8814, 0.0235, 0.0138], ["O", 0.727, 0.6542, 0.8119], ["O", 0.896, 0.4524, 0.8283], ["O", 0.5764, 0.5093, 0.2209], ["Ti", 0.6005, 0.9205, 0.5274], ["Ti", 0.3343, 0.2988, 0.0485], ["Ti", 0.5471, 0.4816, 0.3866], ["Ti", 0.3458, 0.4417, 0.8159], ["O", 0.1546, 0.2357, 0.0478], ["Al", 0.3594, 0.0235, 0.4727], ["N", 0.4309, 0.4056, 0.6785], ["O", 0.7644, 0.3413, 0.6642], ["O", 0.9903, 0.8575, 0.8882], ["O", 0.8663, 0.0771, 0.2567], ["O", 0.9308, 0.3657, 0.5142], ["Ti", 0.0039, 0.3221, 0.0927], ["Ti", 0.6245, 0.0587, 0.8257], ["O", 0.0018, 0.9799, 0.6908], ["N", 0.3612, 0.146, 0.1105], ["Ti", 0.366, 0.1422, 0.7662], ["N", 0.2923, 0.2825, 0.86], ["O", 0.4379, 0.7487, 0.0054]]}, "run_times": ["r²SCAN and HSE06 on the channel's crystal in our DFT code (4 atoms): 11 s on 16 vCPUs (Intel Xeon).", "melt, quench and vibrations of the glass with PET-MAD, 6 runs (109 atoms): 1,982 to 2,164 s each on 4 vCPUs (AMD EPYC).", "r²SCAN relaxation of the glass in our DFT code, 6 runs (109 atoms): 242 to 637 s each on 16 vCPUs (AMD EPYC).", "levels of the glass in our DFT code, once with HSE06 and twice with dielectric-dependent PBE0, 6 runs (109 atoms): 271 to 1,607 s each on 16 vCPUs (AMD EPYC, Intel Xeon).", "melt and quench of the insulator on the channel with PET-MAD, 10 runs (299 atoms): 1,176 to 2,366 s each on 16 vCPUs (AMD EPYC).", "r²SCAN relaxation of the stack in our DFT code, 10 runs (389 atoms): 447 to 1,039 s each on 16 vCPUs (AMD EPYC, Intel Xeon)."]}